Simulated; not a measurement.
{"formula": "Bi2WO6", "space_group": "C2/m", "property": "quasiparticle band gap", "method": {"name": "G₀W₀ from r²SCAN, without phonons or spin–orbit coupling, but for the values that name the coupling", "program": "dft", "known_error": "In our tests on 47 oxides of early transition metals, G₀W₀ from r²SCAN was nearly always too wide: by 0.3 eV on average against ten band gaps, and by 1.2 against 37 edges of absorption. With Ti, V or Cr that is probably partly because our basis is incomplete."}, "notes": ["For the gap with spin–orbit coupling, each band edge is moved as the coupling moves it in r²SCAN.", "Excitons absorb light below this gap: by some tens of meV in a covalent semiconductor, by up to several tenths of an eV in an oxide, and by 1 to 4 eV where molecular ions or separate groups, such as NO₂⁻ or VO₄³⁻, hold them.", "The DFT code gives the quasiparticle levels, and our own scripts extrapolate them in plane waves and k-points and interpolate them onto a denser mesh of k-points.", "Coordinates of k are in the reciprocal axes of the conventional cell.", "The remaining notes are on the crystal's structure and ground state.", "A real form can lie above another if it is made at high pressure or temperature. DFT can also misrank two forms, as r²SCAN puts rutile above anatase, and hcp Co above bcc."], "caution": "The crystal's structure or ground state is in some doubt; see the notes after the results.", "values": {"band_gap_eV": 3.32, "gap_type": "indirect", "valence_top_at": "near k = (0.08, 0.47, 0)", "conduction_bottom_at": "zone-boundary point k = (0, 0, 0.5)", "least_direct_gap_eV": 3.61, "least_direct_gap_at": "zone-boundary point k = (0, 0, 0.5)", "numerical_error_eV": 0.07, "quasiparticle_weight_at_valence_top": 0.76, "quasiparticle_weight_at_conduction_bottom": 0.78, "gap_between_the_same_states_in_r²SCAN_eV": 2.4, "gap_between_the_same_states_with_bare_exchange_eV": 11.0, "band_gap_with_spin_orbit_eV": 3.24, "least_direct_gap_with_spin_orbit_eV": 3.53}, "structure": {"cell": {"a": 16.205, "b": 3.809, "c": 8.247, "beta": 102.09}, "sites": [["Bi", "4i", 0.167, 0, 0.07], ["Bi", "4i", 0.1798, 0, 0.6034], ["W", "4i", 0.4967, 0, 0.2961], ["O", "4i", 0.0062, 0, 0.6851], ["O", "4i", 0.2318, 0, 0.3647], ["O", "4i", 0.2526, 0, 0.8819], ["O", "4i", 0.3917, 0, 0.1615], ["O", "4i", 0.4219, 0, 0.4898], ["O", "4i", 0.4289, 0, 0.8329]], "relaxed_in": "r²SCAN", "starting_structure": "a calculated one from the Materials Project"}, "ground_state": {"method": "r²SCAN", "program": "dft", "energy_above_hull_meV_per_atom": 22, "band_gap_eV": 2.4, "band_gap_with_spin_orbit_eV": 2.3, "magnetic_order": "none"}, "notes_on_the_results": {"notes": ["On 30 k-points, with the screening and the empty bands cut off at 100 eV, G₀W₀'s gap is an unconverged 3.18 eV. Extrapolating the mesh, from 10 and 30 points, changes that by 0.00 eV. Extrapolating the basis, by runs with harder PAW files and cutoffs of up to 260 eV on a coarser mesh, and by a remainder that is fitted to higher cutoffs in small cells, changes it by +0.14 eV. An edge lies between the mesh's points, where the correction is interpolated. The numerical error is about ±0.07 eV, mostly from the basis.", "The remaining notes are on the crystal's structure and ground state.", "The crystal lies 22 meV per atom above another structure of this formula, a measured one (COD 2108252) in space group Pca2_1."]}, "run_times": {"this_property": ["G₀W₀@r²SCAN quasiparticle energies with their ground state, 4 runs (18 atoms): from 12 s (3 k-points, 645 bands, 100 eV screening cutoff) to 36 s (3 k-points, 1,308 bands, 165 eV screening cutoff) on 4 vCPUs (AMD EPYC), summing to 1.7 min.", "G₀W₀@r²SCAN quasiparticle energies with their ground state, 2 runs (18 atoms): 29 s (30 k-points, 645 bands, 100 eV screening cutoff) and 47 s (3 k-points, 2,480 bands, 260 eV screening cutoff) on 16 vCPUs (AMD EPYC).", "r²SCAN single point with band energies, 2 runs (18 atoms, 36 k-points): 12 s (bands at 1 k-point) and 14 s (bands at 13 k-points) on 4 vCPUs (AMD EPYC).", "r²SCAN+SOC single point with band energies (18 atoms, 36 k-points, with a search for the band edges over many further k-points): 17 s on 16 vCPUs (AMD EPYC).", "Together these used 33 vCPU-minutes."]}}